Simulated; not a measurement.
{"formula": "Pb2Ti3O8", "space_group": "C2/m", "property": "point defect", "of": {"defect": "Cr on Ti's site", "site": ["Ti", "4h", 0, 0.2591, 0.5]}, "method": {"name": "r²SCAN+rVV10 supercell at one k-point, searched from several starting structures in PBEsol, relaxed in VASP, given its energies by single points in our DFT code, corrected for its size, and set against HSE06's band edges", "program": "VASP 6.6.1 for the supercells' structures, with our DFT code for their energies, our DFT code for the band edges and the permittivity, and pydefect 0.10.1 for the correction", "known_error": "Twenty-nine levels of Ti to Cu, nearly all in tetrahedral semiconductors, were 0.2 eV from measured ones on average, but both in gaps of over 3.5 eV were 0.8 too high; formation energies were 0.5 eV off for Schottky and Frenkel pairs, nearly all in halides, and a like calculation of neutral oxygen vacancies was 0.8 eV off. All those tests but the oxygen vacancies' had VASP's energies for the supercells, and not our DFT code's. The cells weren't relaxed again in our DFT code, which would usually change the energies only slightly. A capture's relaxation and emission peak are more sensitive to that."}, "notes": ["Charges from +2 to −2 were calculated, in a supercell of 65 atoms whose images lie 9.7 Å apart. There, at one mean-value k-point, away from Γ, VASP relaxed 28 defect structures with PBEsol, and then, with r²SCAN+rVV10, the best at each charge that the defect held. A relaxation stops, often at its first step in the second functional, once it is predicted to gain under 4 meV more in the first or 8 meV in the second, and that gain is counted. One that runs out of steps may have up to 50 meV left. The size correction (after Kumagai and Oba) uses a static permittivity of 27 to 83 by axis. Of two sites it is on the one that is lowest at a charge of +2, by 0.01 eV in PBEsol. Its other charges were started only there, and on another site its levels may differ.", "The remaining notes are on the crystal's structure and ground state.", "The gap in r²SCAN+rVV10 is typically 20 to 30% too narrow, by our tests."], "caution": "Some of these results are doubtful; see the notes after them.", "values": {"host_band_gap_eV": 2.81, "stable_charges": [2, 1, 0, -1], "transition_levels": [{"charges": "+2/+1", "above_valence_band_eV": 0.12, "below_conduction_band_eV": 2.69}, {"charges": "+1/0", "above_valence_band_eV": 0.45, "below_conduction_band_eV": 2.36}, {"charges": "0/-1", "above_valence_band_eV": 0.79, "below_conduction_band_eV": 2.03}], "formation_energy_with_fermi_level_at_valence_band_top_eV": {"+2": -0.15, "+1": -0.03, "0": 0.42, "-1": 1.21}, "formation_energy_with_fermi_level_in_mid_gap_eV": -0.2, "growth_for_these_energies": {"favours_the_defect": "most", "chemical_potentials_from_elements_at_0_K_eV": {"Cr": -4.5, "Ti": -7.88}, "in_equilibrium_with": ["the phases into which the crystal would decompose, in its place", "solid PbTi₃O₇ from the Materials Project", "solid Cr₂O₃ from the Materials Project", "solid PbCrO₄ from the Materials Project"]}, "unpaired_electrons": {"+2": 0, "+1": 1, "0": 2, "-1": 3}, "capture_of_a_carrier": {"charge_before": 0, "captures": "electron", "zero_phonon_line_eV": 2.03, "relaxation_energy_eV": 0.93, "mean_phonon_energy_meV": 69, "huang_rhys_factor": 13.5, "classical_barrier_to_nonradiative_capture_eV": 0.32, "emission_peak_if_radiative_eV": 1.09, "emission_width_at_300_K_eV": 0.64}}, "structure": {"cell": {"a": 12.214, "b": 5.999, "c": 5.133, "beta": 109.71}, "sites": [["Pb", "4i", 0.2933, 0, 0.8368], ["Ti", "2a", 0, 0, 0], ["Ti", "4h", 0, 0.2591, 0.5], ["O", "4i", 0.0874, 0, 0.3974], ["O", "4i", 0.4022, 0, 0.5365], ["O", "8j", 0.0905, 0.2273, 0.8908]], "relaxed_in": "r²SCAN+rVV10", "starting_structure": "a calculated one, made by putting other elements into a structure from the Materials Project or the Crystallography Open Database and relaxing it with the learned potential PET-OMat"}, "ground_state": {"method": "r²SCAN+rVV10", "program": "our DFT code", "energy_above_hull_meV_per_atom": 39, "magnetic_order": "none"}, "notes_on_the_results": {"notes": ["Aligned by the mean electrostatic potential, HSE06's valence-band top lies 0.37 eV below r²SCAN+rVV10's, and its conduction-band bottom 0.57 eV above r²SCAN+rVV10's, whose gap is 1.87 eV with the supercell's settings. These values leave out spin–orbit coupling, which narrows the ground state's gap by 0.06 eV. Unless it is said below, a deep level stays put while those edges move, so its depth changes by that edge's shift.", "The formation energies and levels are from single points in our DFT code with r²SCAN+rVV10, at the same k-point, on the structures that VASP relaxed: the perfect cell's and the defect's at charges of +2, +1, 0, −1 and −2. The elements' energies are our DFT code's too, as the chemical potentials are. The structures, the spins, the orbitals that decide which states count and the relaxation that follows a capture are VASP's. So are r²SCAN's own gap and band edges above, and the energy by which the perfect crystal traps a carrier, which therefore compares only roughly with the energies here.", "At a charge of +2, it has 5 O at 1.64 to 1.87 Å, where Ti had 6 O at 1.92 to 2.05 Å (of which 1 O is now 2.68 Å away), and lies 0.3 Å off the site. At a charge of +1, with one unpaired electron and 77% of the atoms' spin on one Cr, it has 6 O at 1.77 to 2.13 Å, where Ti had 6 O at 1.92 to 2.05 Å. At a charge of 0, with two unpaired electrons and 89% of the atoms' spin on one Cr, it has 6 O at 1.81 to 2.02 Å, where Ti had 6 O at 1.92 to 2.05 Å. At a charge of −1, with three unpaired electrons and 96% of the atoms' spin on one Cr, it has 6 O at 1.98 to 2.03 Å, where Ti had 6 O at 1.92 to 2.05 Å.", "These energies put the crystal 39 meV per atom above its competing phases of other formulas, so it is taken as level with them, which narrows the chemical potentials' range or fixes them.", "At a charge of 0 the defect can capture an electron from the conduction-band bottom, which frees 2.03 eV. The atoms then move, by 2.0 amu^½ Å in mass-weighted distance, and give 0.93 eV to phonons, so the emission peaks at 1.09 eV. Of that relaxation, 0.32 eV is the correction for the cell's size, mostly for the ions' polarisation beyond it. The motion and its forces are only those within the cell. By the forces that set off that motion, the phonons' mean energy is 69 meV, and so the Huang–Rhys factor is 14. That makes the band 0.60 eV wide at half its height in the cold, and 0.64 eV at 300 K. The two states' parabolas cross 0.32 eV up, which is the classical barrier to capture without light. Any error in HSE06's gap passes into these energies. Stiff modes rule the phonons' mean energy, so the Huang–Rhys factor is a lower bound. This isn't the light of a transition within Cr's own d or f shells, which wasn't calculated. The electron is taken from its band's edge, though by this method it first traps itself in this crystal, by 0.34 eV, which would lower the zero-phonon line by as much. In our tests in GaN, this method's emission peaks were 0.15 to 0.9 eV too low.", "Where Cr has a partly filled d or f shell, its levels are less sure, since r²SCAN misplaces such a shell. That near the valence-band top, and at so high a charge, (+2/+1) may not lie in the gap at all, given the error of the correction for the cell's size.", "With the Fermi level at the valence-band top, the formation energy is 5.69 eV at a charge of −2. By these runs that charge is never stable, and in a larger cell the defect may not keep it.", "O₂ is taken as no richer than at 1000 K and 1 bar, and all else is at 0 K. With the Fermi level less than 0.08 eV above the valence-band top, or less than 1.61 eV below the conduction-band bottom, its energy is below zero, so it would form until it had pushed the Fermi level back.", "The level (+2/+1) lies inside r²SCAN's own valence band, and would leave the gap if it moved with that edge to HSE06's. Only the nearest neighbours are listed, so longer bonds may be left out. In such a compound of Pb and Ti, HSE06's gap may be too wide as well as too narrow, and the levels' depths err with it. The edges' error also passes into the formation energies of charged states, and of those with a shallow or localised carrier."]}, "run_times": {"this_property": ["Our DFT code, r²SCAN single point, 2 runs (13 atoms): 8 s (60 k-points) and 14 s (240 k-points) on 4 vCPUs (Intel Xeon 6975P-C).", "Our DFT code, r²SCAN single point with band energies, 3 runs (13 atoms): from 10 s (60 k-points, bands at 10 k-points) to 32 s (60 k-points, bands at 116 k-points) on 4 vCPUs, summing to 56 s.", "Our DFT code, HSE06 single point (13 atoms, 60 k-points): 39 s on 16 vCPUs (AMD EPYC).", "Our DFT code, r²SCAN DFPT Γ-point phonons, permittivity and Born charges with their ground state (13 atoms, 84 k-points, further k-points of its own for the field's response): 1.9 min on 4 vCPUs (Intel Xeon Platinum 8488C).", "pydefect, finite-size charge corrections, 28 runs: 2 to 3 s each on 4 vCPUs (AMD EPYC), summing to 69 s.", "Our DFT code, r²SCAN+rVV10 single point, 6 runs (65 atoms, 1 k-point): from 16 s to 62 s (spin-polarised) on 4 vCPUs (Intel Xeon), summing to 4.1 min.", "Our DFT code, r²SCAN+rVV10 single point with band energies (13 atoms, 135 k-points, bands at 4 k-points): 10 s on 4 vCPUs (Intel Xeon).", "Its runs, timed or not, include those on the perfect crystal, and any on an element, but not those behind its hull of competing phases."]}}